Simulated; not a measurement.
{"formula": "Tl2NpCl4F2", "space_group": "C2/m", "property": "orbital make-up of the electronic states", "method": {"name": "r²SCAN+rVV10, with Löwdin's projections of the states", "program": "our DFT code", "known_error": "In our tests on 61 crystals, our DFT code and VASP agreed within 0.05 eV on a centre and 1 point on a share nine times in ten, but another choice of orbitals often changes a share by 10 to 60% of itself, and typically moves a centre by 0.1 eV, or by 0.3 for an early metal's d and 0.7 for a metal's p."}, "notes": ["Our DFT code projects the states on free atoms' orbitals, made orthogonal by Löwdin's method, and our own script averages over energy, so counts and shares are approximate.", "A shell's centre is the mean energy of the middle 80% of its filled states, over all its element's atoms, and its marks are the means around their 10% and 90% points. Its count includes its share of the bonds, so a formally empty shell has one too.", "What a shell has below the lowest energy that is counted, as in the 2s bands of N, O and F, is left out, so its count can be short.", "Energies are from the valence-band top, and states are counted down to −12 eV, or −17 for Tl 6s. A shell may have gaps between its marks, so its centre is a mean and needn't be a level. Weight in a distant band can pull a mark far out, and the centre too.", "In reality the 5f states of Np are much changed by spin–orbit coupling and by correlation, which are left out, so their figures are only a rough guide.", "The shares of the highest filled and the lowest empty state are means over any states that are degenerate with them. Those within 0.3 eV can differ, since a flatter band nearby can outweigh that state.", "The rest of the states lies in shells that aren't named, such as most elements' outer s, or in no orbital, as between the atoms. Most metals' empty p shells aren't projected on, so their neighbours' counts and shares take in part of that weight.", "The d shell of Np is wide enough to take in part of the neighbours' states, so its weight in the filled states can be too high.", "These states are calculated without spin–orbit coupling, which would split Tl 6p.", "The remaining notes are on the crystal's structure and ground state.", "A partly filled 5f shell has several states in r²SCAN, and a calculation can end in one that is up to 0.1 eV per atom above the lowest, with another gap and another ranking of the magnetic orders.", "The ground state's moments on neptunium are the spins alone, without the orbital moments that spin–orbit coupling brings. The real moments on neptunium, and their order, may be quite different, or they may vanish.", "r²SCAN puts the filled 5f levels of neptunium too high and the empty ones too low, so the real gap may be much wider than r²SCAN's, as it was by 1.5 to 2 eV in our tests of three dioxides.", "With spin–orbit coupling a gap in r²SCAN+rVV10 is usually too narrow, so it needn't be nearer the real one than the gap without.", "r²SCAN+rVV10 can choose the wrong magnetic order, or give one to a crystal that really has none."], "caution": "The crystal's structure or ground state is in some doubt; see the notes after the results.", "structure": {"cell": {"a": 11.213, "b": 7.406, "c": 5.5, "beta": 99.08}, "sites": [["Tl", "4i", 0.3343, 0, 0.685], ["Np", "2a", 0, 0, 0], ["Cl", "8j", 0.1098, 0.2578, 0.7862], ["F", "4i", 0.1441, 0, 0.2915]], "relaxed_in": "r²SCAN+rVV10", "starting_structure": "a calculated one from the Alexandria database"}, "values": {"filled_shells": {"Tl 6s": {"electrons_per_atom": 1.9, "centre_eV": -3.34, "lower_mark_eV": -5.3, "upper_mark_eV": -1.2}, "Tl 6p": {"electrons_per_atom": 0.5, "centre_eV": -3.14, "lower_mark_eV": -4.8, "upper_mark_eV": -2.0}, "Np 6d": {"electrons_per_atom": 1.4, "centre_eV": -3.87, "lower_mark_eV": -5.2, "upper_mark_eV": -2.1}, "Np 5f": {"electrons_per_atom": 3.8, "centre_eV": -0.74, "lower_mark_eV": -3.6, "upper_mark_eV": 0.0}, "Cl 3p": {"electrons_per_atom": 5.3, "centre_eV": -2.39, "lower_mark_eV": -3.8, "upper_mark_eV": -1.4}, "F 2p": {"electrons_per_atom": 5.4, "centre_eV": -4.34, "lower_mark_eV": -5.4, "upper_mark_eV": -3.2}}, "shares_within_0.3_eV_of_the_valence_band_top_percent": {"Np 5f": 85, "Cl 3p": 10, "F 2p": 4, "the rest": 1}, "shares_within_0.3_eV_of_the_conduction_band_bottom_percent": {"Np 5f": 90, "Cl 3p": 6, "F 2p": 2, "Tl 6p": 1, "the rest": 1}, "shares_of_the_highest_filled_state_percent": {"Np 5f": 79, "Cl 3p": 13, "F 2p": 6, "Tl 6s": 2, "the rest": 1}, "shares_of_the_lowest_empty_state_percent": {"Np 5f": 89, "Cl 3p": 6, "F 2p": 2, "Tl 6p": 1, "the rest": 2}, "other_spins_edge_below_the_valence_band_top_eV": 0.96, "other_spins_edge_above_the_conduction_band_bottom_eV": 0.38, "top_and_bottom_have_opposite_spins": false}, "ground_state": {"method": "r²SCAN+rVV10", "program": "our DFT code", "energy_above_hull_meV_per_atom": 30, "magnetic_order": "ferromagnetic", "kind_of_order_is_decided_in_this_method": false}, "notes_on_the_results": {"notes": ["The remaining notes are on the crystal's structure and ground state.", "The magnetic order is undecided, since the lowest states are too close to rank with confidence.", "The gap depends on the order: in r²SCAN+rVV10 and on the same k-points, another state, with opposed spins and no net moment, has a gap that is 0.08 eV wider."]}, "run_times": {"this_property": ["Our DFT code, r²SCAN+rVV10 single point with density of states (9 atoms, 80 k-points, 810-point k-mesh for the density of states, spin-polarised): 63 s on 16 vCPUs (Intel Xeon)."]}}